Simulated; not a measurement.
{"material": "amorphous Zr₂Al₂O₇", "defect": "Cr in place of Al", "method": "These results are calculated by density functional theory, in the hybrid HSE06 unless a key names another functional. The film is modelled by 6 periodic cells, with no surface, which were chosen from 8 for a low energy and a wide gap. First the learned potential PET-MAD-S 1.6 quenched them from the melt at about 60 K/ps, with springs to keep hot anions from pairing. r²SCAN then aged each by keeping whichever of over 100 local disturbances lowered it, and r²SCAN+rVV10 relaxed it to zero stress. Plain r²SCAN then relaxed its atoms once more. Each site is a random Al atom of a cell. The film only relaxes about the defect, and isn't melted or annealed with it, so an impurity that was there during growth may be bonded otherwise. Our plane-wave PAW DFT code relaxed each charge at fixed volume and spin, first in r²SCAN (500 eV) from distorted starts and from the neighbouring charges' structures, and then in HSE06 (450 eV) from the best of those, and at some sites also from the bond that two holes make in the cell with nothing added, at Γ. Spin–orbit coupling and zero-point motion are left out. Charged cells have Kumagai and Oba's correction, and vertical levels that of Gake et al., both in our own code, with the film's dielectric constants from perturbation theory in r²SCAN, at Γ in one to three of its cells. A carrier that is trapped away from the defect gets a point charge of its own, even in a neutral cell. Where such a neutral has one pair and no spin, the defect's point charge is shifted by the dipole of the ions' moves. With a distant carrier the correction is rough, and can be off by more than the error stated below.", "known_error": "In our tests, mostly on vacancies, H and main-group guests in oxides and nitrides, a site's thermodynamic level in HSE06 moved by 0.05 eV in VASP at the same structures (root mean square), by 0.2 in a cell four times as large, and by 0.2 with 60% more starts, which moved a mean of six sites by 0.1. Most hardly moved, and a few by 1 eV or more. Those starts moved HSE06's vertical levels by 0.4 eV, and formation energies in both HSE06 and r²SCAN by 0.2, apart from two sites in Si₃N₄. Where we compared them, HSE06's gaps of such cells lay from about 1.5 eV under measured ones (SiO₂ and AlN) to about 1 over (Nb₂O₅), so whether a level near an edge is in a real film's gap isn't settled.", "check_against_measurements": "In HSE06, eleven vertical levels in amorphous oxides were 0.9 eV from measured absorption, photoemission and detrapping energies (root mean square), which misses our bar of 0.6, though an absorption also has the attraction that these leave out. The error in a change was 1.2 eV, against 2.1 for predicting none. HSE06's thermodynamic levels in two silicate glasses failed against redox potentials in melts: under 80% of pairs were in order, and changes were worse than predicting none. A melt compensates each charge and these cells don't, and the errors follow the defect's charge, by about 1 eV for each unit.", "definitions": "A level is the Fermi level at which two relaxed charges are equal in energy, whatever barrier lies between them. A vertical level keeps the atoms of its first charge, and has no attraction between electron and hole. Each method's edges are its own highest filled and lowest empty levels of the same cell with nothing added. They can be tail states, and they and the film's own traps can lie on the miscoordinated atoms that a fast quench leaves. U is the level at which a charge gains an electron less that at which it loses one. It is given only at sites where every carrier is on or beside the defect, and the spin on the Cr changes in both steps with no bond between anions made or broken, so its mean needn't be the difference of the mean levels. A carrier counts as spread if under about half of it lies in a sphere of 15 atoms' volume. So small a cell can't hold a shallow, hydrogen-like state. A state with no unpaired electron is spin-restricted. Some vertical levels' final states were also tried with two unpaired electrons, of parallel or opposed spins, and the lowest that is on or beside the defect counts. Each method has its own state of each charge, which is the lowest that it found before any correction, except that one with a spread carrier has to be 0.7 eV lower to count, and one with a carrier trapped elsewhere 0.5 eV. Charges that weren't tried can be lower, as the film itself can trap further carriers. A bond is any contact within 0.45 Å of the covalent radii's sum that no third atom bridges at over 80°. But two cations, or two anions, that have two N or O neighbours in common count as bonded only if they share a filled orbital near the gap. Formation energies have the Fermi level at the method's own valence edge, and exchange atoms with bcc Cr and fcc Al. They leave out what the glass itself gained, where undoing the defect shows a gain. If the Cr held all the change, its formal valence would be the charge plus 3. An atom's spin or share is that in its Voronoi cell. Where a state lists contacts between the film's cations, two that have an N or O neighbour in common appear only if they share a filled orbital near the gap. A real bond can be missing from that list.", "charges_tried": ["+3", "+2", "+1", "0", "−1"], "site": "1 of 6", "place_angstrom": [9.52, 4.32, 1.08], "bonds_of_the_Al_that_was_there_in_r2scan": "O at 1.82, O at 1.83, O at 1.87, O at 1.89, O at 1.90 Å", "the_host_cells_atoms_by_number_of_bonds_in_r2scan": {"Al": {"4": 6, "5": 12, "6": 2}, "O": {"3": 49, "4": 20, "5": 1}, "Zr": {"5": 1, "6": 5, "7": 11, "8": 3}}, "structure_before_relaxing_made_from_the_r2scan_host": {"lattice_angstrom": [[10.687, 0.014, -0.02], [0.013, 10.925, -0.003], [-0.019, -0.003, 10.468]], "positions_angstrom": {"Al1": [6.76, 8.61, 7.38], "Al2": [6.93, 5.65, 7.02], "Al3": [1.57, 10.05, 5.78], "Al4": [-0.47, 3.11, 3.59], "Al5": [4.49, 10.68, 9.73], "Al6": [6.2, 10.56, 2.06], "Al7": [4.22, 9.47, 6.69], "Al8": [9.28, 9.75, 7.52], "Al9": [1.66, 5.19, 5.63], "Al10": [7.29, 9.53, 4.71], "Al11": [7.59, 9.87, 10.31], "Al12": [4.49, 6.7, 8.56], "Al13": [7.41, 6.09, 4.16], "Al14": [3.92, 2.64, 0.07], "Al15": [1.07, 5.98, 2.55], "Al16": [9.47, 0.79, 5.26], "Al17": [6.32, 3.26, 4.87], "Al18": [4.49, 6.58, 5.16], "Al19": [0.92, 8.93, 2.6], "O20": [3.4, 10.61, 5.44], "O21": [5.0, 8.1, 7.64], "O22": [8.96, 2.8, 2.08], "O23": [4.42, 8.3, 1.84], "O24": [9.03, 2.48, 4.87], "O25": [7.28, 6.44, 2.33], "O26": [1.85, 5.67, 0.85], "O27": [8.64, 0.37, 6.73], "O28": [8.76, 5.89, 5.44], "O29": [1.59, 9.46, 4.12], "O30": [7.3, 7.07, 8.02], "O31": [1.84, 4.18, 7.26], "O32": [-0.1, 4.56, 2.58], "O33": [3.35, 9.39, 9.82], "O34": [4.6, 3.74, 5.22], "O35": [5.9, 10.43, 0.28], "O36": [7.5, 9.87, 8.48], "O37": [0.56, 0.66, 5.73], "O38": [7.86, 1.96, 8.69], "O39": [0.34, 3.85, 5.24], "O40": [8.67, 10.65, 4.12], "O41": [4.57, 6.05, 3.49], "O42": [3.37, 0.95, -0.08], "O43": [6.15, 1.55, 5.48], "O44": [7.76, 4.23, 10.83], "O45": [3.23, 2.04, 6.56], "O46": [9.56, 6.17, 0.76], "O47": [4.72, 6.81, 10.28], "O48": [3.39, 5.73, 6.22], "O49": [5.83, 9.82, 3.61], "O50": [10.38, 10.58, 8.75], "O51": [10.85, 1.46, 3.15], "O52": [6.22, 6.38, 5.51], "O53": [2.86, 2.98, 1.46], "O54": [1.32, 1.43, 8.67], "O55": [3.83, 11.28, 2.9], "O56": [-0.14, 3.57, 10.28], "O57": [8.04, 7.96, 3.96], "O58": [2.02, 7.59, 2.29], "O59": [8.65, 0.41, 0.11], "O60": [5.28, 2.63, 3.27], "O61": [5.44, 5.22, 8.05], "O62": [10.5, 7.3, 3.24], "O63": [6.11, 9.84, 6.15], "O64": [4.06, 8.25, 5.14], "O65": [10.73, 9.19, 6.3], "O66": [0.7, 6.62, 6.08], "O67": [2.1, 5.26, 3.86], "O68": [5.67, 2.58, 10.62], "O69": [5.45, 2.52, 7.94], "O70": [8.13, 8.13, -0.07], "O71": [1.08, 8.46, 9.91], "O72": [8.28, 4.87, 8.16], "O73": [7.13, 3.94, 6.31], "O74": [0.46, 0.96, 0.63], "O75": [10.11, 9.51, 1.95], "O76": [4.85, 10.79, 8.02], "O77": [7.09, 1.13, 2.26], "O78": [2.7, 6.63, 8.82], "O79": [5.02, 4.55, 1.55], "O80": [10.09, 2.78, 7.62], "O81": [0.17, 5.92, 8.7], "O82": [8.25, 8.75, 6.21], "O83": [7.69, 9.65, 1.75], "O84": [3.33, 3.76, 9.31], "O85": [1.99, 10.05, 1.59], "O86": [2.6, 2.41, 3.89], "O87": [2.4, 9.23, 7.21], "O88": [7.17, 4.32, 3.7], "O89": [9.74, 8.08, 8.17], "Zr90": [3.94, 3.85, 7.23], "Zr91": [2.01, 1.23, 2.18], "Zr92": [6.78, 3.53, 9.09], "Zr93": [1.47, 4.69, 9.6], "Zr94": [6.59, 0.8, 7.35], "Zr95": [9.14, 0.49, 2.08], "Zr96": [9.2, 3.98, 6.33], "Zr97": [3.71, 4.08, 3.12], "Zr98": [3.67, 9.29, 3.45], "Zr99": [9.92, 1.6, 9.38], "Zr100": [9.8, 7.68, 5.22], "Zr101": [2.82, 7.72, 0.36], "Zr102": [8.96, 6.59, 9.25], "Zr103": [1.26, 2.2, 6.86], "Zr104": [5.43, 6.49, 1.69], "Zr105": [4.16, 1.43, 4.74], "Zr106": [1.51, 10.52, 9.91], "Zr107": [8.81, 7.86, 1.89], "Zr108": [6.8, 3.1, 1.9], "Zr109": [1.06, 7.73, 7.9], "Cr110": [9.52, 4.32, 1.08]}}, "gap_in_hse06_ev": 5.54, "gap_in_r2scan_ev": 4.32, "levels": [{"charges": "+3/+2", "above_valence_edge_in_hse06_ev": 0.83, "below_conduction_edge_in_hse06_ev": 4.71, "above_valence_edge_in_r2scan_ev": -0.41, "notes_on_hse06": ["Here a carrier lies mainly on the film's atoms beyond the defect's first neighbours at charge +3, in a trap that the film has anyway or that the defect made."]}, {"charges": "+2/+1", "above_valence_edge_in_hse06_ev": 1.14, "below_conduction_edge_in_hse06_ev": 4.4, "above_valence_edge_in_r2scan_ev": 0.74}, {"charges": "+1/0", "above_valence_edge_in_hse06_ev": 1.85, "below_conduction_edge_in_hse06_ev": 3.69, "above_valence_edge_in_r2scan_ev": 1.4}, {"charges": "0/−1", "above_valence_edge_in_hse06_ev": 3.74, "below_conduction_edge_in_hse06_ev": 1.8, "above_valence_edge_in_r2scan_ev": 3.15}], "vertical_levels": [{"from_charge": "+2", "to_charge": "+1", "above_valence_edge_in_hse06_ev": 2.44, "below_conduction_edge_in_hse06_ev": 3.1}, {"from_charge": "+1", "to_charge": "+2", "above_valence_edge_in_hse06_ev": -0.17, "below_conduction_edge_in_hse06_ev": 5.71, "notes_on_hse06": ["Here it lies within the valence band."]}, {"from_charge": "+1", "to_charge": "0", "above_valence_edge_in_hse06_ev": 3.3, "below_conduction_edge_in_hse06_ev": 2.24}, {"from_charge": "0", "to_charge": "+1", "above_valence_edge_in_hse06_ev": 0.52, "below_conduction_edge_in_hse06_ev": 5.02}, {"from_charge": "0", "to_charge": "−1", "above_valence_edge_in_hse06_ev": 5.03, "below_conduction_edge_in_hse06_ev": 0.52}, {"from_charge": "−1", "to_charge": "0", "above_valence_edge_in_hse06_ev": 2.27, "below_conduction_edge_in_hse06_ev": 3.27}], "u_by_charge_in_hse06_ev": {"+1": 0.71, "0": 1.89}, "states_in_hse06": [{"charge": "+3", "unpaired_electrons": 2, "carriers": "some trapped elsewhere in the film", "lowest_of_the_charges_tried_at_fermi_levels": "below 0.83 eV", "formation_energy_in_r2scan_ev": 1.02, "correction_included_in_hse06_ev": 1.13, "bonds_of_the_added_Cr": "O at 1.77, O at 1.82, O at 1.83, O at 1.91, O at 1.95 Å", "new_bonds_between_anions": ["O50–O54 at 1.46 Å"], "atoms_with_most_spin": [{"atom": "Cr110", "spin": 1.92}], "trapped_pairs": [{"what": "two holes, in a new bond", "mainly_on": [{"atom": "O50", "from_the_added_atom_angstrom": 5.5, "bonds": "O at 1.46, Zr at 2.13, Zr at 2.20, Al at 2.23 Å"}, {"atom": "O54", "from_the_added_atom_angstrom": 5.2, "bonds": "O at 1.46, Zr at 2.18, Zr at 2.24, Zr at 2.69 Å"}]}], "other_minima": [{"uncorrected_energy_over_this_in_hse06_ev": 0.29, "unpaired_electrons": 2}, {"uncorrected_energy_over_this_in_hse06_ev": 0.84, "unpaired_electrons": 0, "carriers": "on or beside the defect"}], "unpaired_electrons_tried_in_either_method": [0, 2], "starts": {"HSE06": 4, "r²SCAN": 14}, "largest_force_ev_per_angstrom": 0.019, "relaxed_positions_of_atoms_that_moved_over_0.15_angstrom": {"Al4": [-0.63, 3.13, 3.57], "Al8": [9.22, 9.7, 7.37], "O50": [10.71, 10.76, 8.63], "O54": [1.07, 0.8, 8.43], "O55": [3.72, 11.35, 3.01], "O59": [8.78, 0.32, 0.0], "O74": [0.53, 1.1, 0.59], "O80": [10.32, 2.76, 7.55], "O86": [2.47, 2.42, 4.14], "O89": [9.76, 8.29, 8.36], "Zr91": [1.93, 1.29, 2.32], "Zr93": [1.5, 4.85, 9.5], "Zr103": [1.26, 2.36, 6.25], "Zr106": [1.64, 10.47, 10.12]}}, {"charge": "+2", "unpaired_electrons": 1, "carriers": "on or beside the defect", "lowest_of_the_charges_tried_at_fermi_levels": "above 0.83 eV and below 1.14 eV", "formation_energy_in_r2scan_ev": 0.62, "correction_included_in_hse06_ev": 0.63, "bonds_of_the_added_Cr": "O at 1.62, O at 1.80, O at 1.82, O at 1.82, O at 1.85 Å", "atoms_with_most_spin": [{"atom": "Cr110", "spin": 1.07}], "other_minima": [{"uncorrected_energy_over_this_in_hse06_ev": 0.43, "unpaired_electrons": 3, "carriers": "some trapped elsewhere in the film"}, {"uncorrected_energy_over_this_in_hse06_ev": 0.61, "unpaired_electrons": 3, "carriers": "some trapped elsewhere in the film"}, {"uncorrected_energy_over_this_in_hse06_ev": 1.67, "unpaired_electrons": 1, "carriers": "some trapped elsewhere in the film"}], "unpaired_electrons_tried_in_either_method": [1, 3], "starts": {"HSE06": 8, "r²SCAN": 12}, "largest_force_ev_per_angstrom": 0.032, "relaxed_positions_of_atoms_that_moved_over_0.15_angstrom": {"Al19": [1.0, 9.11, 2.54], "O23": [4.26, 8.23, 1.92], "O58": [1.74, 7.62, 2.11], "O62": [10.34, 7.1, 3.32], "O85": [1.96, 10.17, 1.51], "Zr93": [1.65, 4.86, 9.52], "Zr98": [3.78, 9.36, 3.54], "Zr99": [9.86, 1.38, 9.24]}}, {"charge": "+1", "unpaired_electrons": 2, "carriers": "on or beside the defect", "lowest_of_the_charges_tried_at_fermi_levels": "above 1.14 eV and below 1.85 eV", "formation_energy_in_r2scan_ev": 1.36, "correction_included_in_hse06_ev": 0.21, "bonds_of_the_added_Cr": "O at 1.74, O at 1.81, O at 1.84, O at 1.93, O at 1.94 Å", "atoms_with_most_spin": [{"atom": "Cr110", "spin": 1.92}], "unpaired_electrons_tried_in_either_method": [0, 2], "starts": {"HSE06": 2, "r²SCAN": 10}, "largest_force_ev_per_angstrom": 0.007, "relaxed_positions_of_atoms_that_moved_over_0.15_angstrom": {"Al19": [0.98, 9.07, 2.54], "O23": [4.29, 8.24, 1.9], "O58": [1.79, 7.61, 2.13], "O62": [10.37, 7.15, 3.31]}}, {"charge": "0", "unpaired_electrons": 3, "carriers": "on or beside the defect", "lowest_of_the_charges_tried_at_fermi_levels": "above 1.85 eV and below 3.74 eV", "formation_energy_in_r2scan_ev": 2.75, "bonds_of_the_added_Cr": "O at 1.90, O at 1.92, O at 1.94, O at 1.95, O at 1.97 Å", "atoms_with_most_spin": [{"atom": "Cr110", "spin": 2.76}], "unpaired_electrons_tried_in_either_method": [1, 3], "starts": {"HSE06": 2, "r²SCAN": 9}, "largest_force_ev_per_angstrom": 0.022}, {"charge": "−1", "unpaired_electrons": 4, "carriers": "on or beside the defect", "lowest_of_the_charges_tried_at_fermi_levels": "above 3.74 eV", "formation_energy_in_r2scan_ev": 5.91, "correction_included_in_hse06_ev": 0.03, "bonds_of_the_added_Cr": "O at 1.95, O at 2.00, O at 2.01, O at 2.01, O at 2.34 Å", "atoms_with_most_spin": [{"atom": "Cr110", "spin": 3.61}], "unpaired_electrons_tried_in_either_method": [0, 2, 4], "starts": {"HSE06": 1, "r²SCAN": 11}, "largest_force_ev_per_angstrom": 0.01, "relaxed_positions_of_atoms_that_moved_over_0.15_angstrom": {"O44": [7.55, 4.32, 10.79], "O46": [9.63, 6.39, 0.77], "O56": [0.03, 3.43, 10.08], "Cr110": [9.38, 4.46, 1.2]}}]}